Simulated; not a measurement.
{"formula": "Ca2Nb2O7", "space_group": "P2_1", "property": "surface energy and band edges", "of": {"face": "(1 0 0)", "termination": "half a plane of O, with Nb at 0.23 Å beneath it as cut"}, "method": {"name": "r²SCAN on a slab, with HSE06 for the band edges that are marked so", "program": "dft", "known_error": "In our tests on ten faces, ionisation energies were on average 0.4 eV off in HSE06 and 0.8 in r²SCAN, and up to 1.1 and 1.7 too low (MgO), and seven faces' affinities 0.3 and 0.4 eV off on average, and up to 0.9 and 1.2; the surface energy is untested."}, "notes": ["Those differ slightly, which adds to the error of any difference between the runs, and can by itself fail a check.", "The band edges are the crystal's own, and leave out the face's states in the gap.", "The cut leaves half of one plane on each side, and a face that ends in a whole plane can have very different values.", "The cut breaks 16.3 Ca–O (2.40 to 2.84 Å) and 8.1 Nb–O (1.98 to 2.02 Å) bonds per nm², for the two new faces together.", "The slab is bare and stoichiometric. A learned potential (PET-OMat) chose its cut and starting positions, from which r²SCAN relaxed it, with its middle held. A reconstruction may have been missed.", "The remaining notes are on the crystal's structure and ground state.", "In a wide-gap oxide of Ti, V, Nb, Ta, Mo or W, the gap in r²SCAN is typically 0 to 15% below the measured edge of absorption, by our tests."], "caution": "Some of these results are doubtful; see the notes after them.", "values": {"surface_energy_J_per_m2": 1.08, "ionisation_energy_eV": 6.75, "electron_affinity_eV": 3.15, "ionisation_energy_hse06_eV": 7.46, "electron_affinity_hse06_eV": 2.86, "gap_at_face_eV": 3.22, "filled_surface_states_above_valence_top_eV": 0.38, "tensile_surface_stress_averaged_over_directions_N_per_m": 0.8, "outer_atoms_move_out_from_slab_middle_A": {"O": 0.2}}, "structure": {"cell": {"a": 7.677, "b": 5.484, "c": 13.432, "beta": 98.31}, "sites": [["Ca", "2a", 0.1398, 0, 0.0661], ["Ca", "2a", 0.23, 0.4196, 0.4144], ["Ca", "2a", 0.2829, 0.9034, 0.6233], ["Ca", "2a", 0.3581, 0.4278, 0.8982], ["Nb", "2a", 0.0323, 0.4177, 0.616], ["Nb", "2a", 0.0784, 0.9368, 0.823], ["Nb", "2a", 0.4119, 0.4411, 0.1742], ["Nb", "2a", 0.4739, 0.9171, 0.382], ["O", "2a", 0.0163, 0.0981, 0.6807], ["O", "2a", 0.05, 0.6866, 0.52], ["O", "2a", 0.0731, 0.206, 0.9047], ["O", "2a", 0.1171, 0.611, 0.7244], ["O", "2a", 0.1358, 0.716, 0.9269], ["O", "2a", 0.1729, 0.3327, 0.1941], ["O", "2a", 0.2225, 0.9837, 0.3899], ["O", "2a", 0.2716, 0.3151, 0.5873], ["O", "2a", 0.3269, 0.0067, 0.8022], ["O", "2a", 0.3664, 0.7328, 0.1149], ["O", "2a", 0.4128, 0.2374, 0.0617], ["O", "2a", 0.4277, 0.5947, 0.3215], ["O", "2a", 0.4608, 0.6849, 0.5213], ["O", "2a", 0.4964, 0.608, 0.7274]], "relaxed_in": "r²SCAN", "starting_structure": "a calculated one from the Materials Project", "slab": {"atoms": 132, "thickness_A": 22.8, "surface_cell": {"a": 5.48, "b": 13.43, "gamma": 90.0}}}, "ground_state": {"method": "r²SCAN", "program": "dft", "energy_above_hull_meV_per_atom": 0, "magnetic_order": "none"}, "notes_on_the_results": {"notes": ["Relaxing moves O atoms by up to 1.6 Å, so the values are of a face that has rearranged, and may no longer end as it was cut.", "Another cut of this face gives 1.08 J/m²."]}, "run_times": {"this_property": ["The learned potential PET-OMat, first guess at the structure, which DFT may not use (44 atoms): 15 s on 4 vCPUs (AMD EPYC).", "The learned potential PET-OMat, screening and relaxations of candidate slabs, 4 runs: from 3.1 min (at most 128 atoms, 1 face) to 12 min (at most 200 atoms, 7 faces) on 16 vCPUs (AMD EPYC), summing to 27 min.", "r²SCAN relaxation in a fixed cell, 10 runs (cell with vacuum): from 31 s (44 atoms, 9 k-points, 6 steps) to 2.7 min (132 atoms, 6 k-points, 9 steps) on 16 vCPUs, summing to 17 min.", "r²SCAN single point, 17 runs: from 18 s (88 atoms, 3 k-points, cell with vacuum) to 1.7 min (132 atoms, 8 k-points, cell with vacuum) on 16 vCPUs, summing to 15 min.", "r²SCAN single point (44 atoms, 6 k-points, cell with vacuum): 71 s on 4 vCPUs (Intel Xeon).", "r²SCAN single point with band energies, 6 runs: from 17 s (44 atoms, 18 k-points, bands at 1 k-point) to 4.3 min (132 atoms, 8 k-points, bands at 18 k-points, cell with vacuum) on 16 vCPUs (AMD EPYC), summing to 17 min.", "r²SCAN single point with band energies (44 atoms, 12 k-points, bands at 1 k-point): 54 s on 4 vCPUs (Intel Xeon).", "HSE06 single point (44 atoms, 12 k-points): 48 s on 16 vCPUs (AMD EPYC).", "HSE06 single point, 2 runs (cell with vacuum): 6.8 min (44 atoms, 6 k-points) and 37 min (88 atoms, 3 k-points) on 16 vCPUs.", "HSE06 single point, 3 runs (88 atoms, 3 k-points, cell with vacuum): 12 to 16 min each on 32 vCPUs (AMD EPYC), summing to 44 min.", "Together these used 56 vCPU-hours.", "These runs were for 5 cuts of its faces together."]}}